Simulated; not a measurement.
{"formula": "KScCu2P2", "space_group": "P-3m1", "property": "relaxed structure and formation energy", "method": {"name": "r²SCAN", "program": "dft", "known_error": "On compounds other than oxides and halides in our tests, it missed measured formation enthalpies by 0.06 eV per atom and volumes by 1.6% on average. Its competing phases and elements may have used any of our builds. Put on one zero, their energies agreed within 0.13 meV per atom in nine of ten, but about one magnetic run in fifty ended in another state."}, "notes": ["A learned potential took the relaxation's first steps, and DFT finished it. No distortion of lower symmetry was looked for, except any that an order of spins or orbitals brings, so the crystal may be unstable against one.", "The hull is built from a list of measured and predicted phases of these elements, in the same method. Most of those were relaxed by a learned potential and then loosely by DFT, which in a few left the potential's cell as it was.", "In our tests the cohesive energies of 22 transition metals missed by 0.4 eV per atom on average, and a compound carries its elements' errors in proportion.", "The states at the Fermi level are averaged over about 0.1 eV.", "Our list of phases has no other structure of this formula, so none was compared."], "structure": {"cell": {"a": 3.927, "c": 8.455}, "sites": [["K", "1a", 0, 0, 0], ["Sc", "1b", 0, 0, 0.5], ["Cu", "2d", "1/3", "2/3", 0.2989], ["P", "2d", "1/3", "2/3", 0.697]], "relaxed_in": "r²SCAN", "before_relaxation": {"source": "a calculated one from the Alexandria database", "space_group": "P-3m1", "cell": {"a": 3.959, "c": 8.492}, "sites": [["K", "1a", 0, 0, 0], ["Sc", "1b", 0, 0, 0.5], ["Cu", "2d", "1/3", "2/3", 0.3003], ["P", "2d", "1/3", "2/3", 0.695]]}}, "values": {"formation_energy_eV_per_atom": -0.797, "energy_above_hull_meV_per_atom": 0, "cohesive_energy_eV_per_atom": 4.04, "band_gap_eV": 0.0, "states_at_fermi_level_per_eV_per_atom": 0.19, "unenhanced_sommerfeld_coefficient_mJ_per_K2_per_mol_of_atoms": 0.45, "density_g_per_cm3": 4.02, "volume_Å3_per_atom": 18.82, "magnetic_order": "none", "dimensions_of_bonding": 3, "is_polar": false, "nearest_neighbours_Å": {"Cu–P": 2.27, "Sc–P": 2.81, "K–Cu": 3.39}, "neighbours": {"K": "6 Cu at 3.39 Å, 6 P at 3.42 Å and 6 K at 3.93 Å", "Sc": "6 P at 2.81 Å and 6 Cu at 2.83 Å [ScP₆ octahedron]", "Cu": "3 P at 2.27 Å, 3 Sc at 2.83 Å and 3 K at 3.39 Å [CuP₃ trigonal plane]", "P": "3 Cu at 2.27 Å, 3 Sc at 2.81 Å and 3 K at 3.42 Å"}, "shortest_distances_of_other_pairs_Å": {"Sc–Sc": 3.93, "Cu–Cu": 3.93}, "lowest_mixture_of_other_formulas": [{"formula": "ScP", "space_group": "Fm-3m", "share_of_atoms": 0.333, "formation_energy_eV_per_atom": -1.693, "structure_is_from": "the Materials Project"}, {"formula": "K3Cu3P2", "space_group": "R-3m", "share_of_atoms": 0.333, "formation_energy_eV_per_atom": -0.417, "structure_is_from": "the Materials Project"}, {"formula": "KCu4P2", "space_group": "R-3m", "share_of_atoms": 0.292, "formation_energy_eV_per_atom": -0.262, "structure_is_by_analogy": true}, {"formula": "Cu", "share_of_atoms": 0.042}], "energy_above_that_mixture_meV_per_atom": -18}, "notes_on_the_results": {"notes": ["Through its 6 P, Sc shares edges with 6 Sc and 6 Cu, and corners with 6 Cu. Through its 3 P, Cu shares edges with 3 Sc, and corners with 3 Sc and 6 Cu (Cu–P–Cu 120°). That count leaves out K.", "The formation energy is relative to bcc K, hcp Sc (ferromagnetic in r²SCAN, unlike the real metal; the moments lower that metal by about 40 meV per Sc atom), fcc Cu and black P (measured enthalpies usually start from red P or else from white P, which lies higher).", "The relaxed crystal is itself among the listed phases, one from OQMD.", "No lower state came from starting with parallel spins.", "It has no gap, as the valence and conduction bands overlap, by at least 0.67 eV."]}, "run_times": {"relaxation_and_ground_state": ["The learned potential PET-MAD, first guess at the structure, which DFT may not use (6 atoms): 10 s on 4 vCPUs (AMD EPYC).", "r²SCAN single point, 5 runs (6 atoms): from 8 s (108 k-points, spin-polarised) to 20 s (882 k-points) on 4 vCPUs (Intel Xeon), summing to 61 s.", "r²SCAN relaxation (6 atoms, 450 k-points, 6 steps): 17 s on 4 vCPUs (Intel Xeon).", "r²SCAN single point with band energies, 2 runs (6 atoms, 500 k-points): 12 s (bands at 27 k-points) and 16 s (bands at 202 k-points) on 4 vCPUs (Intel Xeon).", "r²SCAN single point with band energies (6 atoms, 500 k-points, bands at 654 k-points): 7 s on 16 vCPUs (Intel Xeon).", "Together these used 9.6 vCPU-minutes."]}}